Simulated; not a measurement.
{"formula": "K4Nb6O17", "space_group": "Pnma", "property": "relaxed structure and ground state", "method": {"name": "PBEsol", "program": "dft", "in_general": "The crystal is relaxed with density functional theory in a plane-wave PAW code, using PBEsol, a GGA functional, with spin. DFT starts from a learned potential's guess (PET-MAD or PET-OMat) where that lies near the starting structure, and from the starting structure too where the guess goes far. A few collinear magnetic orders are tried wherever a moment survives, and the relaxation keeps the starting symmetry unless such an order lowers it. All this is at 0 K, for perfectly ordered crystals, without zero-point energy, spin–orbit coupling, a Hubbard U or long-range dispersion forces."}, "values": {"volume_Å3_per_atom": 15.46, "density_g_per_cm3": 3.92, "formation_energy_eV_per_atom": -2.631, "band_gap_eV": 2.88, "least_direct_gap_eV": 2.88, "magnetic_order": "none"}, "structure": {"cell": {"a": 33.014, "b": 7.824, "c": 6.464}, "sites": [["K", "4c", 0.0183, 0.25, 0.2285], ["K", "4c", 0.084, 0.25, 0.6641], ["K", "4c", 0.2173, 0.25, 0.3393], ["K", "4c", 0.2814, 0.25, 0.8417], ["Nb", "4c", 0.4047, 0.25, 0.353], ["Nb", "4c", 0.4513, 0.25, 0.8083], ["Nb", "8d", 0.1256, 0.0069, 0.2293], ["Nb", "8d", 0.1746, 0.0026, 0.7865], ["O", "4c", 0.0036, 0.25, 0.6327], ["O", "4c", 0.12, 0.25, 0.207], ["O", "4c", 0.1694, 0.25, 0.7691], ["O", "4c", 0.3423, 0.25, 0.2785], ["O", "4c", 0.3808, 0.25, 0.69], ["O", "4c", 0.429, 0.25, 0.0994], ["O", "4c", 0.4546, 0.25, 0.5043], ["O", "8d", 0.0676, 0.5112, 0.2997], ["O", "8d", 0.1087, 0.5119, 0.9053], ["O", "8d", 0.1483, 0.0029, 0.4916], ["O", "8d", 0.1792, 0.5024, 0.0861], ["O", "8d", 0.2255, 0.5249, 0.7021]], "relaxed_in": "PBEsol", "starting_structure": "a measured one from the Crystallography Open Database", "before_relaxation": {"space_group": "Pna2_1", "cell": {"a": 33.21, "b": 6.46, "c": 7.83}, "sites": [["K", "4a", 0.0214, 0.2052, 0], ["K", "4a", 0.0819, 0.6661, 0.0043], ["K", "4a", 0.2177, 0.3547, 0.0033], ["K", "4a", 0.2209, 0.3489, 0.5058], ["Nb", "4a", 0.0499, 0.3198, 0.4928], ["Nb", "4a", 0.0954, 0.8631, 0.4925], ["Nb", "4a", 0.1252, 0.2442, 0.7553], ["Nb", "4a", 0.1272, 0.2325, 0.2395], ["Nb", "4a", 0.1741, 0.7941, 0.2464], ["Nb", "4a", 0.1741, 0.7983, 0.7542], ["O", "4a", 0.004, 0.6252, 0.9784], ["O", "4a", 0.0426, 0.017, 0.5188], ["O", "4a", 0.0683, 0.29, 0.24], ["O", "4a", 0.068, 0.3289, 0.7314], ["O", "4a", 0.0737, 0.6126, 0.4762], ["O", "4a", 0.1026, 0.9271, 0.2657], ["O", "4a", 0.1099, 0.9082, 0.7353], ["O", "4a", 0.1169, 0.2186, 0.9975], ["O", "4a", 0.1209, 0.1888, 0.4943], ["O", "4a", 0.1445, 0.5024, 0.7411], ["O", "4a", 0.1536, 0.4838, 0.2353], ["O", "4a", 0.1561, 0.777, 0.5152], ["O", "4a", 0.1676, 0.7673, 0.0042], ["O", "4a", 0.1783, 0.0952, 0.7489], ["O", "4a", 0.1902, 0.0843, 0.2451], ["O", "4a", 0.2219, 0.7217, 0.7111], ["O", "4a", 0.2279, 0.7214, 0.268]]}}, "measured": ["The calculation began from the structure of COD 1001842 (Gasperin and Bihan, Journal of Solid State Chemistry, 1982, doi:10.1016/0022-4596(82)90251-1)."], "notes_on_the_results": {"notes": ["Relaxed K₄Nb₆O₁₇: space group Pnma, 108 atoms in the primitive cell, 15.46 Å³ per atom, 3.92 g/cm³", "The crystal began in space group Pna2_1 with 108 atoms in the primitive cell, and ended within 0.03 Å of this higher symmetry.", "Neighbours: K1 has 5 O (4 at 2.59 to 2.66 and 1 at 3.15 Å) [1 more O at 3.36 Å]. K2 has 9 O at 2.66 to 3.18 Å [1 more O at 3.70 Å]. K3 has 9 O at 2.73 to 3.20 Å [1 more O at 3.33 Å]. K4 has 8 O at 2.86 to 3.20 Å [2 more O at 3.42 to 3.47 Å]. Nb1 and Nb3 have 6 O at 1.83 to 2.32 Å [NbO₆ octahedron, uneven bonds, angles 76 to 105°]. Nb2 has 6 O (5 at 1.77 to 2.02 and 1 at 2.45 Å) [NbO₆ octahedron, uneven bonds, angles 72 to 108°]. Nb4 has 6 O at 1.78 to 2.31 Å [NbO₆ octahedron, uneven bonds, angles 73 to 103°]. O1 has 1 Nb at 1.77 Å and 2 K at 2.66 Å. O2 and O6 have 2 Nb at 1.83 to 2.02 Å (166 to 175° apart) and 1 K at 3.15 to 3.18 Å. O3 has 2 Nb at 1.95 Å (168° apart) and 2 K at 2.90 and 3.20 Å. O4 has 3 Nb (2 at 2.05 and 1 at 2.11 Å). O5 has 4 Nb (2 at 2.04, 1 at 2.32 and 1 at 2.45 Å, the nearest two 161° apart). O7 has 2 Nb at 1.92 and 1.97 Å (118° apart) and 1 K at 2.59 Å. O8 has 2 Nb at 1.97 Å (112° apart) and 2 K at 2.65 and 3.17 Å. O9 has 3 Nb (1 at 1.94, 1 at 2.17 and 1 at 2.31 Å) and 1 K at 2.70 Å. O10 has 2 Nb at 1.85 and 2.09 Å (179° apart) and 3 K (1 at 3.08, 1 at 3.15 and 1 at 3.20 Å). O11 has 2 Nb at 1.94 and 2.00 Å (113° apart) and 2 K at 2.86 Å. O12 has 1 Nb at 1.78 Å and 4 K at 2.73 to 3.19 Å. The shortest Nb–Nb distance is 3.28 Å, K–K 3.56 Å and K–Nb 3.65 Å.", "DFT ends in this structure both from the starting structure and from a learned potential's guess.", "Formation energy: −2.631 eV per atom, from bcc K (space group Im-3m), bcc Nb (space group Im-3m) and O₂ molecules.", "Magnetism: no moments survive from a start with parallel spins.", "Band gap (PBEsol): 2.88 eV, direct, at Γ. The valence bands are as high at a point near k = (0, 0, 0.25), to within 0.01 eV. Here k is in the reciprocal axes of the conventional cell."]}, "run_times": {"this_calculation": ["The learned potential PET-MAD, first guess at the structure, which DFT may not use (108 atoms): 39 s on 4 vCPUs (AMD EPYC).", "PBEsol single point, 2 runs (108 atoms, 12 k-points, spin-polarised): 75 s to 2.1 min each on 16 vCPUs (AMD EPYC).", "PBEsol relaxation, 3 runs (108 atoms): from 70 s (24 k-points, 2 steps) to 1.7 min (12 k-points, 10 steps) on 16 vCPUs (AMD EPYC), summing to 4.1 min.", "PBEsol single point with band energies, 2 runs (108 atoms, 12 k-points): 94 s (bands at 17 k-points) and 9.2 min (bands at 26 k-points) on 16 vCPUs.", "Together these used 4.9 vCPU-hours."]}}